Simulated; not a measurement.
{"formula": "BaTa2O3(PO4)2", "space_group": "R-3m", "property": "relaxed structure and formation energy", "method": {"name": "r²SCAN", "program": "dft", "known_error": "On oxides and halides in our tests, it missed measured formation enthalpies by 0.07 eV per atom and volumes by 1% on average. Its competing phases and elements may have used any of our builds. Put on one zero, their energies agreed within 0.13 meV per atom in nine of ten, but about one magnetic run in fifty ended in another state."}, "notes": ["The values with spin–orbit coupling rest on a further run, with no atom moved. All the others leave it out.", "The hull is built from a list of measured and predicted phases of these elements, in the same method. Most of those were relaxed by a learned potential and then loosely by DFT, which in a few left the potential's cell as it was.", "In our tests the cohesive energies of 22 transition metals missed by 0.4 eV per atom on average, and a compound carries its elements' errors in proportion.", "A label such as O1 counts that element's sites, in the structure's order.", "The formation energy is relative to bcc Ba, bcc Ta, black P (measured enthalpies usually start from red P or else from white P, which lies higher) and O₂ molecules.", "Our list of phases has no other structure of this formula, so none was compared.", "In a wide-gap oxide of Ti, V, Nb, Ta, Mo or W, the gap in r²SCAN is typically 0 to 15% below the measured edge of absorption, by our tests."], "caution": "Some of these results are doubtful; see the notes after them.", "values": {"formation_energy_eV_per_atom": -2.948, "energy_above_hull_meV_per_atom": 0, "cohesive_energy_eV_per_atom": 6.45, "band_gap_eV": 3.29, "gap_is_direct": true, "least_direct_gap_eV": 3.29, "density_g_per_cm3": 5.2, "volume_Å3_per_atom": 14.72, "magnetic_order": "none", "formation_energy_with_spin_orbit_eV_per_atom": -2.946, "band_gap_with_spin_orbit_eV": 3.19, "least_direct_gap_with_spin_orbit_eV": 3.19, "dimensions_of_bonding": 3, "is_polar": false, "nearest_neighbours_Å": {"P–O": 1.5, "Ta–O": 1.88, "Ba–O": 2.94}, "neighbours": {"Ba": "12 O (6 at 2.94 and 6 at 3.08 Å)", "Ta": "6 O (3 at 1.88 and 3 at 2.06 Å) [TaO₆ octahedron, angles 85 to 93°]", "P": "4 O (1 at 1.50 and 3 at 1.55 Å)", "O1": "1 P at 1.50 Å and 3 Ba at 3.08 Å", "O2": "2 Ta at 1.88 Å (180° apart)", "O3": "1 P at 1.55 Å, 1 Ta at 2.06 Å (P–O–Ta 161°) and 1 Ba at 2.94 Å"}, "shortest_distances_of_other_pairs_Å": {"Ta–Ta": 3.76, "Ba–Ta": 3.77}, "lowest_mixture_of_other_formulas": [{"formula": "TaO(PO4)", "space_group": "Pnma", "share_of_atoms": 0.583, "formation_energy_eV_per_atom": -2.812, "structure_is_from": "the Materials Project"}, {"formula": "Ba2P2O7", "space_group": "Pnma", "share_of_atoms": 0.229, "formation_energy_eV_per_atom": -3.018, "structure_is_from": "the Materials Project"}, {"formula": "BaTa2O6", "space_group": "Pbam", "share_of_atoms": 0.188, "formation_energy_eV_per_atom": -3.283, "structure_is_by_analogy": true}], "energy_above_that_mixture_meV_per_atom": -1}, "structure": {"cell": {"a": 5.29, "c": 29.153}, "sites": [["Ba", "3a", 0, 0, 0], ["Ta", "6c", 0, 0, 0.1292], ["P", "6c", 0, 0, 0.3997], ["O", "6c", 0, 0, 0.3481], ["O", "9d", 0.5, 0, 0.5], ["O", "18h", 0.1588, 0.8412, 0.5819]], "relaxed_in": "r²SCAN", "before_relaxation": {"source": "a calculated one, made by putting other elements into a structure from the Materials Project or the Crystallography Open Database and relaxing it with the learned potential PET-OMat", "space_group": "R-3m", "cell": {"a": 5.34, "c": 29.567}, "sites": [["Ba", "3a", 0, 0, 0], ["Ta", "6c", 0, 0, 0.1295], ["P", "6c", 0, 0, 0.4006], ["O", "6c", 0, 0, 0.3492], ["O", "9d", 0.5, 0, 0.5], ["O", "18h", 0.1587, 0.8413, 0.5813]]}}, "notes_on_the_results": {"notes": ["A learned potential took the relaxation's first steps, and DFT finished it. Its relaxation looked for no distortion of lower symmetry, except any that an order of spins or orbitals brings. A separate calculation of its harmonic phonons, in the same method, gave an imaginary mode. That may mean that the crystal would distort at 0 K. These values are for the structure as given.", "Through its 12 O, Ba shares faces with 2 Ta, and edges with 6 Ba and 6 P. Through its 6 O, Ta shares a face with 1 Ba, and corners with 3 Ta (Ta–O–Ta 180°) and 3 P. Through its 4 O, P shares edges with 3 Ba, and corners with 3 Ta.", "No moments survive from a start with parallel spins.", "The band gap is direct, at Γ."]}, "run_times": {"relaxation_and_ground_state": ["The learned potential PET-MAD, first guess at the structure, which DFT may not use (16 atoms): 13 s on 4 vCPUs (Intel Xeon).", "r²SCAN single point, 3 runs (16 atoms): from 8 s (49 k-points, spin-polarised) to 10 s (32 k-points) on 4 vCPUs, summing to 27 s.", "r²SCAN relaxation (16 atoms, 49 k-points, 5 steps): 8 s on 4 vCPUs (AMD EPYC 9R45).", "r²SCAN single point with band energies, 2 runs (16 atoms, 49 k-points): 10 s (bands at 3 k-points) and 14 s (bands at 35 k-points) on 4 vCPUs (Intel Xeon).", "r²SCAN+SOC single point with band energies (16 atoms, 32 k-points, bands at 8 k-points): 27 s on 4 vCPUs (Intel Xeon).", "Together these used 6.6 vCPU-minutes."]}}